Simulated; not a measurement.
{"formula": "Bi4V2O11", "space_group": "Cm", "property": "Raman spectrum", "method": {"name": "harmonic modes at Γ, from force constants, Born charges and Raman tensors by perturbation theory in r²SCAN, with Placzek's formula for a powder's areas at 532 nm and 300 K, off resonance", "program": "The DFT code, with our own scripts for the modes, their symmetries and their areas", "known_error": "In our tests on 40 insulators, half of 110 measured Raman lines were met within 1.4%, and nine in ten within 7%; the line of largest area was the one that is measured strongest in 8 of 10 crystals (whose spectra we took from memory), and no efficiency was set against a measured one."}, "notes": ["Strongest means of largest area. Widths aren't calculated, and a narrow line may stand taller.", "Only a few kinds of bond are examined in naming a mode's motion, so it may also stretch others.", "The vibrations are calculated without spin–orbit coupling, which can shift them with such heavy atoms.", "Stability away from Γ wasn't calculated.", "The remaining notes are on the crystal's structure and ground state.", "With spin–orbit coupling a gap in r²SCAN is usually too narrow, so it needn't be nearer the real one than the gap without."], "caution": "Some of these results are doubtful; see the notes after them.", "values": {"lines_allowed_by_symmetry": 48, "strongest_line_cm-1": 937, "strongest_line_percent_of_area": 9, "strongest_line_efficiency_1e-9_per_cm_per_sr": 240, "total_efficiency_1e-9_per_cm_per_sr": 2600, "lines": [{"frequency_cm-1": 17, "symmetry": "A″", "area_percent_of_strongest": null, "kinetic_energy_and_motion": "O 63%, Bi 27%"}, {"frequency_cm-1": 52, "symmetry": "A′", "area_percent_of_strongest": 55, "kinetic_energy_and_motion": "Bi 80%, O 15%"}, {"frequency_cm-1": 56, "symmetry": "A″", "area_percent_of_strongest": 15, "kinetic_energy_and_motion": "Bi 85%"}, {"frequency_cm-1": 72, "symmetry": "A″", "area_percent_of_strongest": 3, "kinetic_energy_and_motion": "Bi 84%"}, {"frequency_cm-1": 72, "symmetry": "A′", "area_percent_of_strongest": 39, "kinetic_energy_and_motion": "Bi 52%, O 34%"}, {"frequency_cm-1": 80, "symmetry": "A″", "area_percent_of_strongest": 16, "kinetic_energy_and_motion": "Bi 73%, O 25%"}, {"frequency_cm-1": 80, "symmetry": "A′", "area_percent_of_strongest": 49, "kinetic_energy_and_motion": "O 80%; bends V₂O₇ groups"}, {"frequency_cm-1": 95, "symmetry": "A′", "area_percent_of_strongest": 31, "kinetic_energy_and_motion": "Bi 61%, O 24%"}, {"frequency_cm-1": 99, "symmetry": "A″", "area_percent_of_strongest": 23, "kinetic_energy_and_motion": "O 48%, Bi 36%, V 16%"}, {"frequency_cm-1": 104, "symmetry": "A′", "area_percent_of_strongest": 60, "kinetic_energy_and_motion": "Bi 50%, O 43%"}, {"frequency_cm-1": 112, "symmetry": "A″", "area_percent_of_strongest": 61, "kinetic_energy_and_motion": "Bi 75%, O 20%"}, {"frequency_cm-1": 135, "symmetry": "A″", "area_percent_of_strongest": 16, "kinetic_energy_and_motion": "O 46%, Bi 44%"}, {"frequency_cm-1": 139, "symmetry": "A′", "area_percent_of_strongest": 32, "kinetic_energy_and_motion": "Bi 82%, O 16%"}, {"frequency_cm-1": 142, "symmetry": "A″", "area_percent_of_strongest": 40, "kinetic_energy_and_motion": "Bi 61%, O 37%"}, {"frequency_cm-1": 153, "symmetry": "A″", "area_percent_of_strongest": 4, "kinetic_energy_and_motion": "O 96%; bends V₂O₇ groups"}, {"frequency_cm-1": 155, "symmetry": "A′", "area_percent_of_strongest": 18, "kinetic_energy_and_motion": "O 62%, V 33%; turns V₂O₇ groups"}, {"frequency_cm-1": 158, "symmetry": "A′", "area_percent_of_strongest": 13, "kinetic_energy_and_motion": "Bi 41%, O 39%, V 20%"}, {"frequency_cm-1": 186, "symmetry": "A″", "area_percent_of_strongest": 14, "kinetic_energy_and_motion": "O 84%"}, {"frequency_cm-1": 188, "symmetry": "A′", "area_percent_of_strongest": 84, "kinetic_energy_and_motion": "O 64%, Bi 33%"}, {"frequency_cm-1": 192, "symmetry": "A′", "area_percent_of_strongest": 31, "kinetic_energy_and_motion": "O 75%"}, {"frequency_cm-1": 218, "symmetry": "A′", "area_percent_of_strongest": 26, "kinetic_energy_and_motion": "O 80%, V 17%"}, {"frequency_cm-1": 229, "symmetry": "A″", "area_percent_of_strongest": 16, "kinetic_energy_and_motion": "O 92%"}, {"frequency_cm-1": 261, "symmetry": "A″", "area_percent_of_strongest": 51, "kinetic_energy_and_motion": "O 80%, V 17%; bends V₂O₇ groups"}, {"frequency_cm-1": 265, "symmetry": "A′", "area_percent_of_strongest": 23, "kinetic_energy_and_motion": "O 88%; bends V₂O₇ groups"}, {"frequency_cm-1": 285, "symmetry": "A″", "area_percent_of_strongest": 7, "kinetic_energy_and_motion": "O 96%"}, {"frequency_cm-1": 290, "symmetry": "A′", "area_percent_of_strongest": 12, "kinetic_energy_and_motion": "O 88%; bends V₂O₇ groups"}, {"frequency_cm-1": 311, "symmetry": "A′", "area_percent_of_strongest": 10, "kinetic_energy_and_motion": "O 74%, V 26%; bends V₂O₇ groups"}, {"frequency_cm-1": 316, "symmetry": "A″", "area_percent_of_strongest": 14, "kinetic_energy_and_motion": "O 96%; stretches Bi–O"}, {"frequency_cm-1": 321, "symmetry": "A″", "area_percent_of_strongest": 52, "kinetic_energy_and_motion": "O 99%; bends V₂O₇ groups"}, {"frequency_cm-1": 323, "symmetry": "A′", "area_percent_of_strongest": 26, "kinetic_energy_and_motion": "O 95%; bends V₂O₇ groups"}, {"frequency_cm-1": 340, "symmetry": "A′", "area_percent_of_strongest": 21, "kinetic_energy_and_motion": "O 92%; stretches Bi–O"}, {"frequency_cm-1": 342, "symmetry": "A′", "area_percent_of_strongest": 16, "kinetic_energy_and_motion": "O 75%, V 24%; bends V₂O₇ groups"}, {"frequency_cm-1": 365, "symmetry": "A″", "area_percent_of_strongest": 9, "kinetic_energy_and_motion": "O 85%; bends V₂O₇ groups"}, {"frequency_cm-1": 378, "symmetry": "A″", "area_percent_of_strongest": 1, "kinetic_energy_and_motion": "O 80%, V 19%; bends V₂O₇ groups"}, {"frequency_cm-1": 386, "symmetry": "A′", "area_percent_of_strongest": 8, "kinetic_energy_and_motion": "O 98%; stretches Bi–O"}, {"frequency_cm-1": 424, "symmetry": "A″", "area_percent_of_strongest": 4, "kinetic_energy_and_motion": "O 92%; stretches Bi–O"}, {"frequency_cm-1": 446, "symmetry": "A′", "area_percent_of_strongest": 11, "kinetic_energy_and_motion": "O 92%; stretches Bi–O"}, {"frequency_cm-1": 477, "symmetry": "A′", "area_percent_of_strongest": 23, "kinetic_energy_and_motion": "V 68%, O 32%; stretches V–O symmetrically"}, {"frequency_cm-1": 517, "symmetry": "A″", "area_percent_of_strongest": "<1", "kinetic_energy_and_motion": "O 94%; stretches Bi–O"}, {"frequency_cm-1": 568, "symmetry": "A′", "area_percent_of_strongest": 7, "kinetic_energy_and_motion": "O 96%; stretches Bi–O"}, {"frequency_cm-1": 580, "symmetry": "A″", "area_percent_of_strongest": 1, "kinetic_energy_and_motion": "O 95%; stretches Bi–O"}, {"frequency_cm-1": 750, "symmetry": "A′", "area_percent_of_strongest": 1, "kinetic_energy_and_motion": "O 78%, V 22%; stretches V–O"}, {"frequency_cm-1": 786, "symmetry": "A″", "area_percent_of_strongest": 3, "kinetic_energy_and_motion": "O 64%, V 36%; stretches V–O antisymmetrically"}, {"frequency_cm-1": 833, "symmetry": "A″", "area_percent_of_strongest": 12, "kinetic_energy_and_motion": "O 68%, V 31%; stretches V–O antisymmetrically"}, {"frequency_cm-1": 857, "symmetry": "A′", "area_percent_of_strongest": 27, "kinetic_energy_and_motion": "O 79%, V 21%; stretches V–O"}, {"frequency_cm-1": 881, "symmetry": "A′", "area_percent_of_strongest": 20, "kinetic_energy_and_motion": "O 81%, V 19%; stretches V–O antisymmetrically"}, {"frequency_cm-1": 937, "symmetry": "A′", "area_percent_of_strongest": 100, "kinetic_energy_and_motion": "O 82%, V 18%; stretches V–O"}, {"frequency_cm-1": 957, "symmetry": "A′", "area_percent_of_strongest": 10, "kinetic_energy_and_motion": "O 85%; stretches V–O"}], "optical_modes_by_where_symmetry_allows_them": {"Raman and infrared": "26A′ + 22A″"}, "mean_electronic_permittivity": 5.14}, "structure": {"cell": {"a": 6.054, "b": 14.491, "c": 5.967, "beta": 101.22}, "sites": [["Bi", "4b", 0, 0.1653, 0], ["Bi", "4b", -0.0071, 0.3308, 0.5028], ["V", "2a", 0.4486, 0, 1.0067], ["V", "2a", 0.9811, 0, 0.5337], ["O", "2a", 0.0846, 0, 0.2999], ["O", "2a", 0.2053, 0, 0.7801], ["O", "2a", 0.6775, 0, 0.899], ["O", "4b", 0.2113, 0.2482, 0.8309], ["O", "4b", 0.1438, 0.234, 0.3171], ["O", "4b", 0.3372, 0.3993, 0.5449], ["O", "4b", 0.4376, 0.0995, 0.1566]], "relaxed_in": "r²SCAN", "starting_structure": "a calculated one from the Materials Project"}, "ground_state": {"method": "r²SCAN", "program": "dft", "energy_above_hull_meV_per_atom": 39, "magnetic_order": "none"}, "notes_on_the_results": {"notes": ["Its lines under 50 cm⁻¹ aren't counted among the strongest, in the shares or in the efficiencies. They lie close to the laser's own line, and their areas go nearly as the inverse square of an unsure frequency. As calculated, and in percent of the strongest line above 50 cm⁻¹, the area is 1350 at 17 cm⁻¹.", "The line at 188 cm⁻¹ is 84% as strong as the strongest, so a small error could make them change places.", "In the vibration at 937 cm⁻¹, with the largest move of an atom taken as 0.1 Å, the first-order changes of length include −0.02 to +0.13 Å for V–O (1.64 to 1.80 Å long, and changing most at 1.64) and −0.03 to 0.00 Å for Bi–O (2.10 to 2.45 Å long, and changing most at 2.28).", "For the three strongest lines above 50 cm⁻¹, the sites with at least 15% of the kinetic energy are: O1 (38%) and O3 (31%) in the A′ line at 937 cm⁻¹; O5 (48%) and Bi1 (18%) in the A′ line at 188 cm⁻¹; Bi1 (56%) and Bi2 (18%) in the A″ line at 112 cm⁻¹. An element's sites are numbered in the structure's order.", "With a least direct gap of only 2.84 eV in r²SCAN, the Raman strengths are rough, and in our test a gap of 1.2 eV gave ZnO the wrong strongest line. They grow fast as a gap narrows, so any error in the gap shows in them, and a laser of 2.33 eV that is near the real gap, or above it, gives other strengths, by resonance.", "The lowest frequency is too near zero to tell whether the crystal would distort, since for such a vibration a real one under 20 cm⁻¹ can't be told from an imaginary one.", "Polar modes are given at their transverse frequencies, with only the Raman area that is scattered within about 15 cm⁻¹ of those. Their longitudinal and oblique waves scatter at other frequencies, up to 971 cm⁻¹, and are left out of the lines, the total and the shares.", "The remaining notes are on the crystal's structure and ground state.", "The crystal's relaxation moved far from the starting structure.", "Such an estimate is often off by about 10 meV per atom. The estimate rests on a structure that a learned potential relaxed, and DFT didn't.", "Another structure of this formula, one from the Materials Project in space group P2_1/c, lies 34 meV per atom below the crystal.", "Without spin–orbit coupling, a wide gap in r²SCAN of an oxide of Bi is typically within about 10% of the measured edge of absorption."]}, "run_times": {"this_property": ["r²SCAN DFPT Γ-point phonons, permittivity and Born charges with their ground state (17 atoms, 60 k-points, further k-points of its own for the field's response): 78 s on 16 vCPUs (AMD EPYC).", "r²SCAN DFPT Raman tensors and χ⁽²⁾ with their ground state (17 atoms, 4×4×4 k-mesh, further k-points of its own for the field's response): 2.0 min on 16 vCPUs (Intel Xeon).", "Together these used 53 vCPU-minutes."]}}